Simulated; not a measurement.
{"material": "amorphous SiO₂/largely crystalline HfO₂ with an oxide layer of 75% Sr and 25% Y", "family": "dipole layers between amorphous silica and largely crystalline hafnia", "design": {"dopant": "Y", "codopant": "Sr", "share": 75}, "added_cations_1e14_per_cm2": {"Sr": 5.44, "Y": 1.81}, "method": "Learned potentials made this structure. NEP89 quenched the two films, and PET-MAD relaxed them, and then, with every mass set to 25 u, melted the middle of the stack at 5000 K, held it at 3200 K for 4.5 ps, cooled it to 1400 K in 9 ps and then to 100 K, and relaxed it. r²SCAN at 500 eV (PAW, Γ point, dipole correction) then relaxed it for up to 12 steps, towards 0.12 eV/Å. Atoms tagged 0 stayed where the potentials put them, and those tagged 2 moved as one body. The undoped stacks' and crystalline oxides' values were calculated beforehand in the DFT code, with the same PAW files. A threshold shift is the vacuum step of a blank, which is the same stack with a layer of HfO₂, less this stack's.", "check_against_measurements": "This method missed its check: for six elements, differences between mean shifts were 0.32 V off, where 0.25 was allowed and predicting no change gives 0.44. That supports a large change's direction, and not its size. The other quantities are unchecked. Measured with Sr alone, in other stacks: the most negative of five caps of unknown dose (Kirsch et al., Applied Physics Letters, 2008), whose shifts were 0.25 to 0.6 V in size (Sivasubramani et al., VLSI Symposium 2007). Measured with Y alone, in other stacks: −0.14 V for 0.1 nm of its oxide, and −0.22 V for 0.7 nm (Zheng et al., IEEE Transactions on Electron Devices, 2022).", "limits": "There is no silicon channel, gate metal or fixed charge, and the layer was put at the interface by hand. The potentials have no explicit long-range electrostatics. PET-MAD's energies favour large dipoles more than r²SCAN's do, so it probably exaggerates differences between layers. The slab's free faces can set its gap. The melt's height is fixed by an assumed volume for each oxide, which the added thickness mostly repeats.", "note": "This is one small glass. Its step scatters from glass to glass by 0.6 to 1.2 V, depending on the layer, so only the mean of many is a prediction. A state's shares are as the DFT code divides it among the atoms, and another division would give other shares.", "zero_of_the_shifts": "The blank only adds HfO₂ to HfO₂, which should shift nothing, yet its vacuum step lies 0.26 ± 0.05 V from that of the stack with no layer, for an unknown cause. So the zero of these shifts is unsure by about that much, and those from the blank were mostly more negative than the measured ones.", "threshold_shift_of_all_cells_V": {"mean": -1.021, "standard_error": 0.069, "cells": 126, "mean_from_the_stack_with_no_layer": -0.76}, "r2SCAN": {"vacuum_step_hafnia_less_silica_eV": -0.786, "slab_gap_eV": 4.162, "highest_filled_state_shares": {"Si": 0.03, "O": 0.93, "Hf": 0.0, "Sr": 0.03, "Y": 0.01}, "lowest_empty_state_shares": {"Si": 0.0, "O": 0.4, "Hf": 0.59, "Sr": 0.0, "Y": 0.0}, "threshold_shift_V": -0.819, "largest_force_left_eV_per_angstrom": 0.721, "dopants": {"Sr": {"effective_coordination_number": 5.31, "oxygen_bond_angstrom": 2.505, "share_of_its_oxygens_on_Si": 0.57, "share_of_its_oxygens_on_Hf": 0.43}, "Y": {"effective_coordination_number": 3.6, "oxygen_bond_angstrom": 2.176, "share_of_its_oxygens_on_Si": 0.5, "share_of_its_oxygens_on_Hf": 0.38}}, "Si_O_Si_bridges": 42, "oxygens_on_one_Si": 12, "O_O_bonds": 0}, "structure_from_the_learned_potentials": {"cell_angstrom": [10.5, 10.5, 29.0], "elements": "Si Si O O Si O O Si O Si Si Si O O O O Si Si O O O O Si O O O O O Si O Si O O O O O Si O Si O Si O O O O O O O O O Si O Si Si Si Si O Si O O O O O Si Si O O O O O O Si O Hf O Hf O O O O O O O O O Hf O Hf Hf O O O O O O Hf Hf O Hf Hf O O O O O O Hf Hf O Hf Hf Hf O O Hf O Hf O O Hf O Hf O O Hf Hf O Hf O O O O O O Hf O O O O Hf O Hf O O Sr O Sr Sr O Y O O O Y O Sr Sr Sr O O O", "tags": "01100001000110100010110101011010010101101011100000010111000111101101010122212111112121121221121211112112222111212221222222221211222111221122111111111111111111111", "positions_angstrom": [[4.136, 7.156, 6.237], [6.074, 5.565, 16.005], [7.96, 2.274, 10.863], [8.192, 3.64, 8.555], [0.783, 10.255, 5.889], [3.46, 0.611, 8.921], [5.888, 6.121, 8.455], [4.089, 6.544, 11.587], [10.328, 5.417, 7.834], [1.398, 2.364, 6.382], [1.23, 7.497, 5.808], [6.713, 6.912, 13.414], [9.005, 9.745, 11.237], [1.045, 3.868, 5.958], [3.448, 2.654, 10.472], [9.166, 0.664, 8.754], [3.33, 0.616, 7.313], [4.938, 7.411, 8.852], [7.015, 8.354, 14.008], [4.761, 0.127, 6.774], [10.191, 9.648, 14.342], [6.074, 2.104, 12.684], [5.347, 4.935, 7.433], [3.413, 0.45, 11.777], [4.253, 4.158, 8.342], [5.209, 6.766, 12.696], [7.31, 9.97, 6.99], [1.213, 6.29, 9.858], [10.19, 9.23, 10.375], [4.71, 5.647, 6.118], [8.844, 3.352, 10.02], [0.608, 2.029, 7.763], [0.932, 1.259, 5.253], [0.724, 10.481, 9.826], [3.703, 7.352, 7.796], [3.819, 5.099, 10.934], [5.804, 9.42, 7.058], [5.864, 3.668, 10.427], [9.042, 5.386, 12.29], [8.168, 1.87, 6.608], [0.083, 1.307, 9.135], [9.794, 10.191, 6.485], [0.395, 0.57, 16.496], [9.616, 1.786, 14.479], [2.596, 6.912, 12.187], [0.265, 6.257, 5.364], [1.03, 7.616, 7.437], [5.348, 8.243, 5.99], [2.071, 10.156, 6.907], [5.714, 8.797, 8.562], [7.937, 3.423, 6.982], [10.327, 2.608, 10.099], [8.584, 0.428, 7.232], [3.938, 1.055, 10.388], [4.334, 3.922, 9.963], [1.148, 6.857, 11.376], [6.418, 3.913, 6.805], [10.377, 4.962, 6.271], [2.784, 7.264, 5.38], [4.417, 7.53, 10.357], [0.818, 8.446, 11.347], [8.982, 4.759, 10.768], [9.077, 4.314, 13.437], [0.256, 6.779, 8.602], [0.147, 0.587, 14.871], [7.877, 6.504, 12.336], [2.973, 2.084, 6.684], [9.853, 7.982, 9.287], [0.846, 8.879, 5.038], [0.109, 6.031, 12.286], [8.918, 4.305, 6.027], [6.373, 2.276, 11.124], [3.545, 0.356, 23.898], [10.164, 7.353, 22.435], [6.031, 2.104, 22.135], [8.885, 5.649, 19.877], [6.028, 5.603, 22.142], [7.242, 9.167, 18.411], [1.562, 1.053, 14.139], [10.165, 5.739, 18.289], [4.695, 3.729, 20.327], [2.342, 5.48, 17.958], [0.779, 9.102, 22.142], [9.984, 3.854, 20.279], [0.777, 5.604, 22.148], [1.108, 7.323, 17.98], [9.571, 2.69, 18.013], [2.252, 2.104, 23.527], [2.507, 5.263, 15.826], [8.793, 3.852, 23.903], [8.754, 2.109, 21.939], [4.543, 8.867, 18.191], [7.037, 1.949, 18.488], [3.507, 2.111, 21.943], [4.52, 0.373, 20.265], [10.164, 3.854, 22.432], [3.187, 2.005, 19.868], [7.5, 7.111, 19.847], [0.799, 3.931, 18.415], [8.571, 2.347, 19.696], [6.029, 9.103, 22.139], [6.693, 6.837, 16.838], [2.197, 3.931, 19.954], [3.505, 9.102, 21.946], [3.542, 3.853, 23.901], [8.751, 5.603, 21.946], [2.25, 5.602, 23.531], [3.331, 9.138, 19.78], [4.691, 7.41, 20.34], [8.682, 8.871, 19.747], [2.25, 9.102, 23.53], [0.643, 0.144, 18.492], [8.793, 0.356, 23.893], [8.792, 7.354, 23.905], [7.5, 9.102, 23.527], [9.535, 0.367, 19.933], [10.168, 0.354, 22.426], [6.352, 3.852, 23.952], [3.502, 5.603, 21.945], [7.501, 2.104, 23.523], [3.542, 7.353, 23.9], [4.917, 0.354, 22.428], [6.354, 0.356, 23.953], [1.102, 3.852, 23.959], [3.431, 5.59, 19.801], [7.499, 5.602, 23.53], [2.811, 3.84, 14.311], [5.803, 3.626, 18.581], [1.104, 0.355, 23.953], [1.102, 7.356, 23.962], [6.351, 7.354, 23.955], [1.97, 0.216, 20.1], [9.979, 8.779, 18.164], [6.598, 4.12, 16.651], [4.914, 3.853, 22.427], [8.754, 9.1, 21.944], [7.482, 4.152, 19.689], [2.226, 7.289, 19.716], [0.78, 2.105, 22.139], [4.914, 7.351, 22.429], [1.502, 6.993, 16.018], [5.923, 7.517, 18.605], [9.969, 7.369, 20.371], [1.587, 1.987, 18.476], [8.409, 8.735, 16.065], [1.983, 9.226, 18.061], [2.094, 9.386, 13.226], [5.629, 0.313, 17.206], [4.389, 0.943, 15.106], [4.023, 2.032, 13.458], [6.694, 5.71, 14.516], [5.58, 1.081, 10.33], [7.613, 0.552, 15.861], [8.309, 2.458, 16.146], [5.065, 5.572, 18.565], [2.579, 1.89, 16.282], [7.912, 0.026, 13.173], [0.636, 3.26, 13.213], [1.151, 3.872, 16.419], [4.268, 2.34, 18.132], [4.459, 5.586, 15.924]]}, "structure_after_r2SCAN": {"cell_angstrom": [10.5, 10.5, 29.0], "elements": "Si Si O O Si O O Si O Si Si Si O O O O Si Si O O O O Si O O O O O Si O Si O O O O O Si O Si O Si O O O O O O O O O Si O Si Si Si Si O Si O O O O O Si Si O O O O O O Si O Hf O Hf O O O O O O O O O Hf O Hf Hf O O O O O O Hf Hf O Hf Hf O O O O O O Hf Hf O Hf Hf Hf O O Hf O Hf O O Hf O Hf O O Hf Hf O Hf O O O O O O Hf O O O O Hf O Hf O O Sr O Sr Sr O Y O O O Y O Sr Sr Sr O O O", "tags": "01100001000110100010110101011010010101101011100000010111000111101101010122212111112121121221121211112112222111212221222222221211222111221122111111111111111111111", "positions_angstrom": [[4.136, 7.156, 6.237], [5.603, 4.812, 15.821], [7.954, 2.394, 10.874], [8.192, 3.64, 8.555], [0.783, 10.255, 5.889], [3.46, 0.611, 8.921], [5.888, 6.121, 8.455], [3.94, 6.376, 11.441], [10.328, 5.417, 7.834], [1.398, 2.364, 6.382], [1.23, 7.497, 5.808], [6.445, 6.325, 13.404], [9.077, 9.808, 11.249], [1.045, 3.868, 5.958], [3.41, 2.598, 10.443], [9.166, 0.664, 8.754], [3.33, 0.616, 7.313], [4.938, 7.411, 8.852], [6.363, 7.792, 14.045], [4.761, 0.127, 6.774], [9.305, 8.878, 14.286], [6.12, 2.022, 12.719], [5.347, 4.935, 7.433], [3.537, 0.447, 11.776], [4.253, 4.158, 8.342], [5.091, 6.103, 12.491], [7.31, 9.97, 6.99], [1.177, 6.302, 9.873], [10.257, 9.263, 10.389], [4.71, 5.647, 6.118], [8.862, 3.421, 10.011], [0.608, 2.029, 7.763], [0.932, 1.259, 5.253], [0.762, 10.536, 9.816], [3.703, 7.352, 7.796], [3.476, 5.08, 10.632], [5.804, 9.42, 7.058], [5.751, 3.729, 10.579], [9.149, 5.288, 12.298], [8.168, 1.87, 6.608], [0.074, 1.32, 9.126], [9.794, 10.191, 6.485], [-0.225, -0.214, 16.351], [9.13, 1.032, 14.292], [2.557, 6.859, 12.163], [0.265, 6.257, 5.364], [1.03, 7.616, 7.437], [5.348, 8.243, 5.99], [2.071, 10.156, 6.907], [5.714, 8.797, 8.562], [7.937, 3.423, 6.982], [10.316, 2.611, 10.102], [8.584, 0.428, 7.232], [3.99, 1.056, 10.363], [4.263, 3.874, 9.938], [1.092, 6.927, 11.378], [6.418, 3.913, 6.805], [10.377, 4.962, 6.271], [2.784, 7.264, 5.38], [4.432, 7.502, 10.377], [0.932, 8.532, 11.312], [9.047, 4.841, 10.701], [9.375, 4.077, 13.274], [0.256, 6.779, 8.602], [-0.454, -0.289, 14.712], [7.82, 6.191, 12.524], [2.973, 2.084, 6.684], [9.88, 8.019, 9.29], [0.846, 8.879, 5.038], [-0.021, 6.256, 12.288], [8.918, 4.305, 6.027], [6.383, 2.325, 11.177], [3.041, -0.42, 23.718], [9.661, 6.577, 22.254], [5.527, 1.328, 21.954], [8.39, 4.878, 19.705], [5.524, 4.827, 21.961], [6.707, 8.441, 18.302], [0.992, 0.041, 14.033], [9.671, 4.946, 18.116], [4.208, 2.944, 20.135], [1.86, 4.718, 17.787], [0.275, 8.326, 21.962], [9.493, 3.088, 20.11], [0.273, 4.828, 21.968], [0.585, 6.557, 17.838], [9.107, 1.892, 17.885], [1.748, 1.328, 23.346], [1.967, 4.518, 15.668], [8.289, 3.076, 23.723], [8.25, 1.333, 21.759], [4.02, 8.093, 17.99], [6.543, 1.187, 18.344], [3.003, 1.335, 21.762], [4.037, -0.401, 20.063], [9.66, 3.078, 22.251], [2.712, 1.23, 19.668], [7.01, 6.336, 19.649], [0.321, 3.144, 18.261], [8.069, 1.582, 19.544], [5.525, 8.327, 21.959], [6.157, 6.076, 16.698], [1.709, 3.149, 19.782], [3.001, 8.326, 21.766], [3.039, 3.077, 23.721], [8.247, 4.827, 21.766], [1.747, 4.826, 23.351], [2.818, 8.372, 19.592], [4.19, 6.638, 20.157], [8.175, 8.102, 19.596], [1.746, 8.326, 23.349], [0.131, -0.613, 18.329], [8.289, -0.42, 23.713], [8.288, 6.578, 23.724], [6.996, 8.326, 23.347], [9.038, -0.397, 19.777], [9.664, -0.422, 22.246], [5.848, 3.076, 23.772], [2.998, 4.827, 21.764], [6.998, 1.328, 23.343], [3.038, 6.577, 23.719], [4.413, -0.422, 22.248], [5.85, -0.42, 23.772], [0.598, 3.076, 23.778], [2.936, 4.821, 19.615], [6.996, 4.826, 23.349], [2.272, 3.109, 14.11], [5.313, 2.867, 18.399], [0.6, -0.421, 23.772], [0.598, 6.58, 23.782], [5.848, 6.578, 23.775], [1.475, -0.544, 19.927], [9.464, 8.008, 18.023], [6.108, 3.354, 16.446], [4.41, 3.077, 22.247], [8.25, 8.324, 21.764], [6.993, 3.396, 19.49], [1.726, 6.519, 19.552], [0.276, 1.329, 21.959], [4.41, 6.575, 22.248], [0.965, 6.216, 15.897], [5.411, 6.762, 18.448], [9.473, 6.591, 20.194], [1.13, 1.202, 18.263], [7.849, 8.036, 15.995], [1.463, 8.466, 17.883], [2.737, 9.201, 13.246], [5.136, -0.418, 17.111], [3.921, 0.349, 14.747], [4.077, 1.965, 13.477], [6.37, 5.022, 14.394], [5.627, 1.156, 10.29], [7.033, -0.119, 15.71], [7.876, 1.694, 16.0], [4.552, 4.802, 18.371], [1.999, 1.098, 16.005], [7.455, -0.63, 13.053], [0.201, 2.195, 12.812], [0.681, 3.094, 16.273], [3.78, 1.582, 17.911], [3.989, 4.762, 15.625]]}, "run_times": ["melt and quench of 2 cells with the learned potential PET-MAD, 64 runs (161 atoms): 2,506 to 7,075 s each on 4 vCPUs (AMD EPYC, Intel Xeon).", "r²SCAN relaxation, 128 runs (161 atoms): 135 to 1,122 s each on 16 vCPUs (AMD EPYC, Intel Xeon).", "HSE06 single point, 4 runs (161 atoms): 545 to 1,214 s each on 16 vCPUs (AMD EPYC, Intel Xeon)."]}